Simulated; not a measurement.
{"formula": "Ca2NiPtP2", "space_group": "Pmc2_1", "property": "band gap", "method": {"name": "HSE06, without phonons or spin–orbit coupling, but for the values that name the coupling", "program": "dft", "known_error": "In our tests on eight compounds of Cr, Fe, Co or Ni without moments, HSE06's gap was always wider than the measured one, by 0.5 to 2.3 eV, about as much as it lay above plain r²SCAN's."}, "notes": ["HSE06's band edges were sought on its k-mesh, at points where the ground state's bands lie at or near their edges, and where its own levels pointed to a narrower gap. So a place that symmetry doesn't fix is usually taken from those bands, and is only rough.", "The change that spin–orbit coupling makes to the gap is from HSE06 made self-consistent with it.", "Coordinates of k are in the reciprocal axes of the conventional cell."], "caution": "Some of these results are doubtful; see the notes after them.", "structure": {"cell": {"a": 4.354, "b": 8.1, "c": 6.357}, "sites": [["Ca", "2a", 0, 0.0937, 0], ["Ca", "2a", 0, 0.3731, 0.4536], ["Ni", "2b", 0.5, 0.3394, 0.0763], ["Pt", "2b", 0.5, 0.1616, 0.6924], ["P", "2b", 0.5, 0.1259, 0.3121], ["P", "2b", 0.5, 0.4367, 0.7599]], "relaxed_in": "r²SCAN", "starting_structure": "a calculated one, made by putting other elements into a structure from the Materials Project or the Crystallography Open Database and relaxing it with the learned potential PET-OMat"}, "values": {"band_gap_eV": 0.32, "gap_type": "indirect", "valence_top_at": "near k = (0, 0.22, 0)", "conduction_bottom_at": "near k = (0.5, 0, 0.34)", "least_direct_gap_eV": 0.48, "least_direct_gap_at": "near k = (0, 0.36, 0)", "band_gap_with_spin_orbit_eV": 0.23, "least_direct_gap_with_spin_orbit_eV": 0.4}, "ground_state": {"method": "r²SCAN", "program": "dft", "energy_above_hull_meV_per_atom": 7, "band_gap_eV": 0.0, "band_gap_with_spin_orbit_eV": 0.0, "magnetic_order": "none"}, "notes_on_the_results": {"notes": ["In so narrow a gap the coupling may have inverted the bands, which this calculation doesn't check."]}, "run_times": {"this_property": ["HSE06 single point with band energies, 10 runs (12 atoms): from 25 s (32 k-points, bands at 6 k-points) to 57 s (90 k-points, bands at 9 k-points) on 16 vCPUs, summing to 5.2 min.", "HSE06+SOC single point with band energies, 3 runs (12 atoms, 45 k-points): from 2.3 min (bands at 10 k-points) to 2.9 min (bands at 12 k-points) on 32 vCPUs (AMD EPYC), summing to 7.6 min.", "Together these used 5.4 vCPU-hours."]}}